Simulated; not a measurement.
{"fragment": "cyclo[CH2CHCHCHCHCH]", "formula": "C6H7", "face": "Ni(111)", "about": "Part of a network of reactions for the thermal atomic layer deposition of Ni on itself. The slab was cut from the crystal at rev-vdW-DF2's lattice (a = 3.497 Å), and is 6.1 Å thick, with its lowest 50% of atoms held. It's a magnet in rev-vdW-DF2, with up to 0.7 μB on an atom, and the learned potentials that proposed its structures take no spin. In rev-vdW-DF2's tests of this slab with Cl, CO and an adatom, a finer k-mesh than the energies' moved an energy of adsorption by up to 0.01 eV (0.8%), a wider cell (where the site was the same) by 0.007 eV (0.4%), and more held layers by 0.01 eV (0.6%), where the percentages are of those energies' mean size. r²SCAN+rVV10 makes the clean slab a stronger magnet than rev-vdW-DF2 does (0.81 μB an atom against 0.65), and can stand apart on it: counted from CH₄ and H₂, it puts a C atom 0.48 eV higher, against at most 0.13 on the pure metals without spin.", "method": "Plane-wave PAW DFT. rev-vdW-DF2 made the structures and vibrations, from starts that learned potentials proposed, and r²SCAN+rVV10, optB88-vdW and RPBE are single points on those structures. optB88-vdW is close kin to rev-vdW-DF2, so their agreement shows little, and RPBE has no dispersion, so it binds large fragments too weakly. A star marks what is adsorbed. Each fragment is alone in its cell on a clean face, where a film that grows is crowded and rough. Energies are electronic, with no zero-point energy unless they say so. The slab is Ni64, with its lowest 32 atoms held, in a cell of 0.85 nm² by 22.5 Å, with a dipole correction. Its k-mesh is 2×2 shifted for structures and 3×3 shifted for energies, which are extrapolated from a Gaussian smearing of 0.2 eV. Each energy had a search for lower electronic states. rev-vdW-DF2's also tested for a magnet, and the other methods have spin only where it found one. Free molecules and solids were relaxed in rev-vdW-DF2 too, in cells and meshes of their own, and each method has one cutoff for them and the slab. Atoms count as bonded within 1.22 times the sum of their covalent radii plus 0.1 Å, and hollows of different stacking aren't told apart. Wavenumbers are with the slab held still, so by the reduced mass the stretch of a bond to one of its atoms is too low, by up to about half where that atom is much the lighter.", "search": "The learned potential PET-MAD relaxed 112 starts, which were made by docking it at random sites. It then tried 96 changes to the lowest. Another learned potential relaxed 144 more starts. DFT relaxed 4 of the proposed structures.", "known_errors": ["Against 9 binding energies of H, O and small molecules on Ru, Rh and Ir, derived from measurements, the mean absolute error was 0.33 eV (29% of the mean size) in rev-vdW-DF2, 0.49 (43%) in r²SCAN+rVV10, 0.33 (29%) in optB88-vdW and 0.29 (25%) in RPBE. In rev-vdW-DF2, all of them were too strong. RPBE's error is mostly that of NH₃ and two alkanes, which it binds too weakly or not at all. In rev-vdW-DF2, 7 differences between them of over 0.2 eV (0.61 on average) were 25% off, and 100% had the right sign. So rev-vdW-DF2 missed our pass mark (0.2 eV and 25%, with differences under 50% off and 85% right in sign). Trends between faces are barely tested. No measured case had a halogen, a precursor or a large ligand, or was on Mo or a compound.", "A random 75 early fragments were searched again, about three times as hard and from another seed. In rev-vdW-DF2 that found a state over 0.1 eV lower (3% of a mean formation energy) in 6 of them, by at most 0.8 eV. The larger ones among them had had about 50 to 65 starts on PET-MAD, where later ones have 112."], "first_starts_that_became_something_else_on_PET-MAD": {"cyclo[CCH2CHCHCHCH]* + H*": 5, "cyclo[CCHCH2CHCHCH]* + H*": 2, "cyclo[CCHCHCH2CHCH]* + H*": 2, "[CH]1[CH][CH]2[CH][CH]2[CH2]1*": 2, "others": 2}, "formation_energy_eV": {"reaction": "6 CH4(g) → cyclo[CH2CHCHCHCHCH]* + 8.5 H2(g)", "rev-vdW-DF2": 4.74, "r²SCAN+rVV10": 5.4, "optB88-vdW": 4.81, "RPBE": 7.17, "range": "2.43 eV, 44% of their mean size (0.66 eV without RPBE)", "signs": "agree"}, "in_rev-vdW-DF2": {"bonded": "C to 1 Ni (×5)", "bonds_to_the_slab_Å": {"C1–Ni(s)": [1.98], "C3–Ni(s)": [2.19], "C5–Ni(s)": [2.0], "C10–Ni(s)": [2.0], "C12–Ni(s)": [2.2]}, "own_bonds_Å": {"C1–C3": 1.45, "C3–C5": 1.43, "C5–C7": 1.51, "C7–C10": 1.51, "C1–C12": 1.45, "C10–C12": 1.44}, "bader_charge_e": -0.28, "bader_charges_e": {"C1": -0.1, "C3": -0.12, "C5": -0.1, "C7": 0.05, "C10": -0.1, "C12": -0.13}, "work_function_eV": {"clean": 5.33, "with_it": 4.13}, "d_band_centre_of_the_bonded_atoms_when_clean_eV": -1.46, "moment_of_the_cell_μB": {"clean": 41.45, "with_it": 39.91}, "largest_move_of_a_slab_atom_Å": 0.16, "wavenumbers_cm-1": "69 86 99 234 271 281 396 431 522 536 579 743 771 785 816 831 894 903 908 946 990 1048 1099 1104 1138 1261 1279 1343 1353 1368 1385 1417 2808 2880 2948 2954 3021 3022 3041", "structure_Å": "C1 0.00 0.00 2.02; H2 -0.87 -0.51 2.46; C3 1.28 -0.69 1.99; H4 1.26 -1.78 2.20; C5 2.51 0.02 2.13; H6 3.38 -0.56 2.46; C7 2.44 1.45 2.64; H8 2.39 1.42 3.75; H9 3.37 2.00 2.40; C10 1.23 2.19 2.12; H11 1.13 3.23 2.45; C12 0.00 1.45 1.98; H13 -0.95 1.96 2.19; Ni(s) -0.24 -0.12 0.07; Ni(s) 2.31 -0.14 0.14; Ni(s) 1.01 2.10 0.14"}, "run_times": ["a search for a fragment's poses with the learned potential PET-MAD (77 atoms): 1,364 s on 16 vCPUs (Intel Xeon).", "relaxations with a learned potential, and not DFT (77 atoms): 27 s on one shared H100.", "rev-vdW-DF2 relaxation of a slab, 5 runs (64 to 77 atoms): 78 to 919 s each on 16 vCPUs (AMD EPYC, Intel Xeon).", "rev-vdW-DF2 single point on a slab, with a search for lower electronic states, 3 runs (64 to 77 atoms): 145 to 178 s each on 16 vCPUs (AMD EPYC, Intel Xeon).", "r²SCAN+rVV10 single point on a slab, with a search for lower electronic states, 2 runs (64 to 77 atoms): 550 to 640 s each on 16 vCPUs (Intel Xeon).", "optB88-vdW single point on a slab, with a search for lower electronic states, 2 runs (64 to 77 atoms): 158 to 175 s each on 16 vCPUs (AMD EPYC).", "RPBE single point on a slab, with a search for lower electronic states, 2 runs (64 to 77 atoms): 236 to 316 s each on 16 vCPUs (Intel Xeon).", "rev-vdW-DF2 force constants of an adsorbate by finite differences in the DFT code, 3 runs (77 atoms): 519 to 1,003 s each on 16 vCPUs (AMD EPYC, Intel Xeon)."]}